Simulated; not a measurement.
{"formula": "LuVO4", "space_group": "I4_1/a", "property": "point defect", "of": {"defect": "O vacancy"}, "method": {"name": "r²SCAN supercell at one k-point, searched from several starting structures in PBEsol, corrected for its size, and set against HSE06's band edges", "program": "VASP 6.6.1, with our DFT code for the band edges and the permittivity, our DFT code for the search for higher spins, and pydefect 0.10.1 for the correction", "known_error": "Seven anion vacancies' levels were 0.6 eV from measured ones on average; formation energies were 0.5 eV off for Schottky and Frenkel pairs, nearly all in halides, and a like calculation of neutral oxygen vacancies was 0.8 eV off."}, "notes": ["Charges from +2 to 0 were calculated, in a supercell of 60 atoms whose images lie 9.6 Å apart. There, at one mean-value k-point, away from Γ, VASP relaxed six defect structures with PBEsol, and then, with r²SCAN, the best at each charge that the defect held. A relaxation stops, often at its first step in the second functional, once it is predicted to gain under 4 meV more in the first or 8 meV in the second, and that gain is counted. One that runs out of steps may have up to 50 meV left. The size correction (after Kumagai and Oba) uses a static permittivity of 12.2 to 17.7 by axis.", "The remaining notes are on the crystal's structure and ground state.", "A real form can lie above another if it is made at high pressure or temperature. DFT can also misrank two forms, as r²SCAN puts rutile above anatase, and hcp Co above bcc.", "In our tests on thirteen oxides of pentavalent V, the gap in r²SCAN was from 13% narrower than the measured one to 30% wider, and more often wider."], "caution": "Some of these results are doubtful; see the notes after them.", "values": {"host_band_gap_eV": 4.17, "stable_charges": null, "transition_levels": [{"charges": "+2/+1", "above_valence_band_eV": null, "below_conduction_band_eV": null}, {"charges": "+1/0", "above_valence_band_eV": null, "below_conduction_band_eV": null}], "formation_energy_with_fermi_level_at_valence_band_top_eV": {"+2": -4.45, "+1": null, "0": 2.12}, "formation_energy_with_fermi_level_in_mid_gap_eV": -0.28, "growth_for_these_energies": {"favours_the_defect": "most", "chemical_potentials_from_elements_at_0_K_eV": {"O": -3.02}, "in_equilibrium_with": ["solid LuVO₃ from the Materials Project"]}, "opposite_growth": {"chemical_potentials_from_elements_at_0_K_eV": {"O": -1.1}, "in_equilibrium_with": ["O₂ gas at 1000 K and 1 bar"], "adds_to_formation_energy_eV": 1.92}, "unpaired_electrons": {"+2": 0, "+1": 1, "0": 2}}, "structure": {"origin_choice": 2, "cell": {"a": 4.97, "c": 10.991}, "sites": [["Lu", "4a", 0, 0.25, 0.125], ["V", "4b", 0, 0.25, 0.625], ["O", "16f", 0.1502, 0.006, 0.2938]], "relaxed_in": "r²SCAN", "starting_structure": "a calculated one from the Materials Project"}, "ground_state": {"method": "r²SCAN", "program": "our DFT code", "energy_above_hull_meV_per_atom": 21, "magnetic_order": "none"}, "notes_on_the_results": {"notes": ["Aligned by the mean electrostatic potential, HSE06's valence-band top lies 0.71 eV below r²SCAN's, and its conduction-band bottom 0.56 eV above r²SCAN's, whose gap is 2.91 eV with the supercell's settings. Unless it is said below, a deep level stays put while those edges move, so its depth changes by that edge's shift.", "At a charge of +2, its nearest V (at first 1.72 Å away) moves about 0.95 Å outwards. At a charge of +1, with one unpaired electron and 84% of the atoms' spin on one V, its nearest V (at first 1.72 Å away) moves about 0.1 Å outwards. At a charge of 0, with two unpaired electrons and 80% of the atoms' spin on one V, its nearest V (at first 1.72 Å away) moves about 0.15 Å outwards.", "Where a closed shell's last filled and first empty orbitals lay close in energy and were at least partly localised, our DFT code relaxed it in r²SCAN both without spin and as a triplet. For the charge of 0, where they lay 0.36 eV apart, the triplet was then relaxed in VASP too, and there it lies 0.23 eV lower than the closed shell, and so takes its place. No state with opposed spins and no net moment was sought.", "The following capture's numbers are only for information, and aren't settled, since the energy of one of its two charges isn't. At a charge of +1 the defect can capture a hole from the valence-band top, which frees 3.11 eV. The atoms then move, by 7.2 amu^½ Å in mass-weighted distance, and give 1.72 eV to phonons, so the emission peaks at 1.39 eV. Of that relaxation, 0.40 eV is the correction for the cell's size, mostly for the ions' polarisation beyond it. The motion and its forces are only those within the cell. By the forces that set off that motion, the phonons' mean energy is 41 meV, and so the Huang–Rhys factor is 42. That makes the band 0.62 eV wide at half its height in the cold, and 0.77 eV at 300 K. The two states' parabolas cross 0.28 eV up, which is the classical barrier to capture without light. Any error in HSE06's gap passes into these energies.", "No run was made at a negative charge, since the search stops where PBEsol shows no level of the defect's own for more electrons, so such a state isn't ruled out.", "A separate search, for the crystal's doping limits, found this defect lower, with a formation energy at the valence-band top of −1.81 eV at a charge of +1. So which charges are stable isn't settled, nor is any level or energy that this undercuts.", "These numbers aren't settled, and are only for information. The charges that came out stable are +2, +1 and 0. With the Fermi level at the valence-band top, the formation energy came out at −1.34 eV at a charge of +1. Counted from the valence-band top, the runs put the level (+2/+1) at 3.11 eV and the level (+1/0) at 3.46 eV.", "O₂ is taken as no richer than at 1000 K and 1 bar, and all else is at 0 K. With the Fermi level less than 2.23 eV above the valence-band top its energy is below zero, so it would form until it had pushed the Fermi level back.", "Each charge's spin was chosen at a k-point that splits degenerate levels, and in PBEsol unless another came close there or a triplet was run as above, so a higher one may be the true one. In such a compound of V, HSE06's gap may be too wide as well as too narrow, and the levels' depths err with it. The edges' error also passes into the formation energies of charged states, and of those with a shallow or localised carrier.", "The remaining notes are on the crystal's structure and ground state.", "The crystal's relaxation began in space group C2/c with 12 atoms in the primitive cell, and ended within 0.03 Å of the higher symmetry of space group I4_1/a.", "The crystal lies 21 meV per atom above another structure of this formula, a measured one (COD 9013518) in space group I4_1/amd."]}, "run_times": {"this_property": ["Our DFT code, r²SCAN single point (12 atoms, 75 k-points): 6 s on 4 vCPUs (AMD EPYC).", "Our DFT code, HSE06 single point with band energies (12 atoms, 75 k-points, bands at 2 k-points): 39 s on 16 vCPUs (AMD EPYC).", "Our DFT code, r²SCAN single point with band energies (12 atoms, 128 k-points, bands at 4 k-points): 9 s on 4 vCPUs (AMD EPYC).", "Our DFT code, r²SCAN DFPT Γ-point phonons, permittivity and Born charges with their ground state (12 atoms, 128 k-points, further k-points of its own for the field's response): 24 s on 16 vCPUs (AMD EPYC).", "pydefect, finite-size charge corrections, 8 runs: 2 to 3 s each on 4 vCPUs, summing to 20 s.", "Our DFT code, r²SCAN relaxation of a supercell's atoms, to compare its spins, 2 runs (59 atoms, 1 k-point): 69 s (2 steps) and 4.8 min (spin-polarised, 5 steps) on 4 vCPUs (Intel Xeon).", "Its runs, timed or not, include those on the perfect crystal, and any on an element, but not those behind its hull of competing phases."]}}